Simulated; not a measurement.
{"step": "SiH2F* → SiHF* + H*", "face": "W(110)", "about": "Part of a network of reactions for the thermal atomic layer deposition of W on itself. The slab was cut from the crystal at rev-vdW-DF2's lattice (a = 3.172 Å), and is 6.7 Å thick, with its lowest 50% of atoms held. In rev-vdW-DF2's tests of this slab with Cl, CO and an adatom, a finer k-mesh than the energies' moved an energy of adsorption by up to 0.04 eV (2.1%), a wider cell (where the site was the same) by 0.010 eV (0.5%), and more held layers by 0.02 eV (0.8%), where the percentages are of those energies' mean size.", "method": "Plane-wave PAW DFT in our DFT code. rev-vdW-DF2 made the structures and vibrations, from starts that learned potentials proposed, and r²SCAN+rVV10, optB88-vdW and RPBE are single points on those structures. optB88-vdW is close kin to rev-vdW-DF2, so their agreement shows little, and RPBE has no dispersion, so it binds large fragments too weakly. A star marks what is adsorbed. Each fragment is alone in its cell on a clean face, where a film that grows is crowded and rough. Energies are electronic, with no zero-point energy unless they say so. The slab is W64, with its lowest 32 atoms held, in a cell of 1.14 nm² by 22.5 Å, with a dipole correction. Its k-mesh is 3×3 for structures and 3×3 for energies, which are extrapolated from a Gaussian smearing of 0.2 eV. Each energy had a search for lower electronic states. rev-vdW-DF2's also tested for a magnet, and the other methods have spin only where it found one. Wavenumbers are with the slab held still, so by the reduced mass the stretch of a bond to one of its atoms is too low, by up to about half where that atom is much the lighter. Reactants and products are each at their lowest found, and apart, from runs that aren't among those timed here. Atoms count as bonded within 1.22 times the sum of their covalent radii plus 0.1 Å, and hollows of different stacking aren't told apart.", "search": "The learned potential PET-MAD began 18 scans and 40 guesses with the bonds half made, and refined the lowest, which it also tried at 24 other places. Another learned potential climbed from 32 copies of the lowest tops. DFT tried 2 of the lowest paths, and a lower one may exist. Moves between sites and conformers are taken to be faster than the step. One calculator jumped between all these structures, which is the likely cause of any warning on its trajectory's energy.", "known_errors": ["Against 15 barriers of small molecules on Ru, Rh, Ir and NiAl, derived from measurements (three are those of functionals that match molecular beams, one of them RPBE), the mean absolute error was 0.41 eV (46% of the mean size) in rev-vdW-DF2, 0.50 (55%) in r²SCAN+rVV10, 0.35 (39%) in optB88-vdW and 0.16 (18%) in RPBE. On average rev-vdW-DF2 put the 7 from the gas 0.56 eV (77%) too low, the 5 splittings on the surface 0.29 eV (31%) too low and the 3 recombinations 0.28 eV (22%) too high. In rev-vdW-DF2, 29 differences between them of over 0.2 eV (0.87 on average) were 58% off, and 86% had the right sign. So rev-vdW-DF2 missed our pass mark (0.2 eV and 25%, with differences under 50% off and 85% right in sign). RPBE met it. Trends between faces are barely tested. No measured case had a halogen, a precursor or a large ligand, or was on Mo or a silicide.", "A random 162 steps were searched again on PET-MAD alone, about three times as hard and from another seed. In rev-vdW-DF2 its top was over 0.1 eV lower (about 14% of a typical barrier) in 24, and that much higher in 11. Only 10 of the lower ones were converged saddles that lead to the products, and those were at most 0.5 eV lower.", "As a test of the program alone, VASP made r²SCAN+rVV10 single points on the same structures for 1099 steps of smaller fragments without spin. Its barriers differed from our DFT code's by a mean 0.004 eV (0.6% of their mean size), and by at most 0.03."], "outcome": "The top is a saddle that was converged on DFT's forces, with a negative curvature along its mode. DFT relaxations from its two sides gave the structures before and after it. Those could stop at 0.05 eV/Å, so either may be a shelf and no true minimum.", "top_above_the_reactants_eV": {"rev-vdW-DF2": 0.04, "r²SCAN+rVV10": 0.04, "optB88-vdW": 0.05, "RPBE": 0.03, "range": "0.02 eV, of values near zero (0.01 eV without RPBE)"}, "reaction_energy_eV": {"rev-vdW-DF2": -0.37, "r²SCAN+rVV10": -0.45, "optB88-vdW": -0.34, "RPBE": -0.39, "range": "0.11 eV, 28% of their mean size (0.11 eV without RPBE)", "signs": "agree"}, "rates": {"about": "By transition-state theory, at kT/h over the highest in free energy of the top and the two sides, with no tunnelling, diffusion or count of equivalent paths. Where two fragments meet, a constant is per site, and is to be multiplied by both coverages. The adsorbate's atoms vibrate harmonically on a rigid slab, with imaginary modes and those under 50 cm⁻¹ raised to that, which understates the entropy of what is loosely bound.", "°C": [200, 300, 400], "forward": "In every method its free energy only falls, so it's at the theory's ceiling of kT/h, about 1e13 per s.", "backward": {"rev-vdW-DF2_zero_point_change_to_the_top_eV": -0.03, "rev-vdW-DF2_prefactor_over_the_top_at_300_°C_per_s": "5.6e+12", "log10_rate_constant_per_s": {"rev-vdW-DF2": [8.3, 9.1, 9.7], "r²SCAN+rVV10": [7.5, 8.4, 9.1], "optB88-vdW": [8.6, 9.3, 9.9], "RPBE": [8.1, 8.9, 9.5], "range": [1.1, 0.9, 0.8], "range_without_RPBE": [1.1, 0.9, 0.8]}}}, "in_rev-vdW-DF2": {"apart": {"SiH2F*": "Si to 3 W; H to 1 W (×2)", "SiHF*": "Si to 4 W; H to 1 W", "H*": "H to 3 W"}, "along_the_path": {"before": {"eV_against_the_top_on_the_structures_mesh": -0.05, "parting_Si2–H3_Å": 1.78, "bonded": "Si to 3 W; H to 1 W (×2)"}, "top": {"eV_against_the_top_on_the_structures_mesh": 0.0, "parting_Si2–H3_Å": 2.24, "bonded": "Si to 3 W; H to 1 W (×2)"}, "after": {"eV_against_the_top_on_the_structures_mesh": -0.4, "parting_Si2–H3_Å": 3.29, "bonded": "Si to 4 W; H to 2 W; H to 1 W"}}, "at_the_top": {"bonds_to_the_slab_Å": {"Si2–W(s)": [2.48, 2.51, 2.57], "H3–W(s)": [1.78], "H4–W(s)": [1.84]}, "own_bonds_Å": {"F1–Si2": 1.61, "Si2–H4": 1.72}, "bader_charge_e": -0.65, "bader_charges_e": {"F1": -0.85, "Si2": 1.06, "H3": -0.33, "H4": -0.52}, "work_function_eV": {"clean": 5.02, "with_it": 5.24}, "d_band_centre_of_the_bonded_atoms_when_clean_eV": 0.0, "largest_move_of_a_slab_atom_Å": 0.11, "wavenumbers_cm-1": "433i 93 124 207 247 292 333 412 866 1052 1585 1700", "structure_Å": "F1 0.00 0.00 3.47; Si2 -0.06 -0.05 1.86; H3 -2.01 1.04 1.84; H4 -0.66 -1.67 1.87; W(s) 1.20 1.02 0.01; W(s) -0.69 -1.65 0.04; W(s) -1.61 1.01 0.10"}}, "run_times": ["a search for a fragment's poses with the learned potential PET-MAD (68 atoms): 126 s on 16 vCPUs (AMD EPYC).", "a search for a step's saddles with the learned potential PET-MAD (68 atoms): 260 s on 16 vCPUs (Intel Xeon).", "rev-vdW-DF2 search for a saddle and its ends in our DFT code, with the learned potential PET-MAD choosing the steps (68 atoms): 2,298 s on 16 vCPUs (Intel Xeon).", "rev-vdW-DF2 relaxation of a slab in our DFT code (64 atoms): 78 s on 16 vCPUs (Intel Xeon).", "rev-vdW-DF2 single point on a slab in our DFT code, with a search for lower electronic states, 3 runs (64 to 68 atoms): 35 to 586 s each on 16 vCPUs (AMD EPYC, Intel Xeon).", "r²SCAN+rVV10 single point on a slab in our DFT code, with a search for lower electronic states, 2 runs (64 to 68 atoms): 132 to 196 s each on 16 vCPUs (AMD EPYC, Intel Xeon).", "optB88-vdW single point on a slab in our DFT code, with a search for lower electronic states, 2 runs (64 to 68 atoms): 75 to 124 s each on 16 vCPUs (AMD EPYC, Intel Xeon).", "RPBE single point on a slab in our DFT code, with a search for lower electronic states, 2 runs (64 to 68 atoms): 36 to 39 s each on 16 vCPUs (AMD EPYC).", "searches for saddles and their ends with a learned potential, and not DFT (68 atoms): 12 s on one shared H100.", "rev-vdW-DF2 force constants of an adsorbate by finite differences in our DFT code (68 atoms): 724 s on 16 vCPUs (AMD EPYC)."]}